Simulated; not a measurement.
{"material": "amorphous SiO₂/largely crystalline HfO₂ with an oxide layer of 50% Li and 50% Sc", "family": "dipole layers between amorphous silica and largely crystalline hafnia", "design": {"dopant": "Sc", "codopant": "Li", "share": 50}, "added_cations_1e14_per_cm2": {"Li": 3.63, "Sc": 3.63}, "method": "Learned potentials made this structure. NEP89 quenched the two films, and PET-MAD relaxed them, and then, with every mass set to 25 u, melted the middle of the stack at 5000 K, held it at 3200 K for 4.5 ps, cooled it to 1400 K in 9 ps and then to 100 K, and relaxed it. r²SCAN at 500 eV (PAW, Γ point, dipole correction) then relaxed it for up to 12 steps, towards 0.12 eV/Å. Atoms tagged 0 stayed where the potentials put them, and those tagged 2 moved as one body. The undoped stacks' and crystalline oxides' values were calculated beforehand in the DFT code, with the same PAW files. A threshold shift is the vacuum step of a blank, which is the same stack with a layer of HfO₂, less this stack's.", "check_against_measurements": "This method missed its check: for six elements, differences between mean shifts were 0.32 V off, where 0.25 was allowed and predicting no change gives 0.44. That supports a large change's direction, and not its size. The other quantities are unchecked. No measured shift was compared for Li. Measured with Sc alone, in other stacks: −0.05 V for a whole film of its oxide, with fixed charge taken out (Adachi et al., ECS Transactions 11(4), 157, 2007).", "limits": "There is no silicon channel, gate metal or fixed charge, and the layer was put at the interface by hand. The potentials have no explicit long-range electrostatics. PET-MAD's energies favour large dipoles more than r²SCAN's do, so it probably exaggerates differences between layers. The slab's free faces can set its gap. The melt's height is fixed by an assumed volume for each oxide, which the added thickness mostly repeats.", "note": "This is one small glass. Its step scatters from glass to glass by 0.6 to 1.2 V, depending on the layer, so only the mean of many is a prediction. A state's shares are as the DFT code divides it among the atoms, and another division would give other shares.", "zero_of_the_shifts": "The blank only adds HfO₂ to HfO₂, which should shift nothing, yet its vacuum step lies 0.26 ± 0.05 V from that of the stack with no layer, for an unknown cause. So the zero of these shifts is unsure by about that much, and those from the blank were mostly more negative than the measured ones.", "threshold_shift_of_all_cells_V": {"mean": -0.654, "standard_error": 0.082, "cells": 128, "mean_from_the_stack_with_no_layer": -0.389}, "r2SCAN": {"vacuum_step_hafnia_less_silica_eV": -0.676, "slab_gap_eV": 4.02, "highest_filled_state_shares": {"O": 0.96, "Si": 0.0, "Hf": 0.04, "Sc": 0.0, "Li": 0.0}, "lowest_empty_state_shares": {"O": 0.32, "Si": 0.01, "Hf": 0.16, "Sc": 0.49, "Li": 0.01}, "threshold_shift_V": -0.713, "largest_force_left_eV_per_angstrom": 0.236, "dopants": {"Li": {"effective_coordination_number": 3.48, "oxygen_bond_angstrom": 2.034, "share_of_its_oxygens_on_Si": 0.25, "share_of_its_oxygens_on_Hf": 0.88}, "Sc": {"effective_coordination_number": 4.88, "oxygen_bond_angstrom": 2.081, "share_of_its_oxygens_on_Si": 0.44, "share_of_its_oxygens_on_Hf": 0.72}}, "Si_O_Si_bridges": 44, "oxygens_on_one_Si": 9, "O_O_bonds": 0}, "structure_from_the_learned_potentials": {"cell_angstrom": [10.5, 10.5, 28.0], "elements": "O O O Si O O Si Si O O O O O O Si O O Si Si O O O Si O O Si Si Si Si O O O Si Si O O O O O O O O O Si O Si O O O O O O Si Si Si O Si O Si O Si O O Si O Si Si O O O O O O O Hf O O O Hf O O O Hf O O O O Hf Hf Hf O Hf Hf Hf O Hf Hf O Hf O Hf Hf O O O Hf Hf O O O O O Hf O O O Hf O O O Hf Hf O Hf O Hf Hf O O O O O O O O O Hf O O O O O O O O Sc O O O Sc Sc O Li O O Sc O Li Li Li", "tags": "0010101110110011100001100000111101010111100011001100110001111111000011002121222112111212221121211121112122122111121222122221211111122211222212121111111111111111", "positions_angstrom": [[1.993, 1.491, 8.888], [4.124, 2.274, 7.491], [1.612, 9.736, 12.194], [9.264, 4.665, 5.966], [8.504, 9.188, 10.33], [5.684, 2.677, 5.459], [4.577, 9.59, 9.432], [3.026, 3.202, 11.515], [7.875, 1.111, 10.02], [8.797, 4.752, 7.521], [8.552, 8.243, 12.81], [0.78, 5.822, 9.848], [2.145, 7.383, 7.951], [10.11, 0.345, 8.643], [6.763, 5.523, 10.562], [2.793, 1.658, 11.992], [3.456, 3.286, 9.919], [0.971, 0.713, 7.88], [4.201, 2.12, 5.885], [4.209, 0.537, 5.523], [8.827, 8.846, 5.976], [3.984, 3.882, 12.694], [8.635, 10.411, 9.244], [0.707, 1.694, 6.597], [6.186, 9.282, 5.955], [2.077, 8.446, 6.718], [9.853, 7.606, 6.286], [4.667, 9.713, 6.344], [6.564, 0.984, 10.978], [7.088, 0.411, 12.426], [7.328, 4.455, 11.719], [6.703, 4.776, 9.138], [0.854, 7.152, 8.915], [8.767, 3.637, 11.388], [7.365, 2.613, 7.59], [5.292, 5.918, 11.103], [4.688, 10.034, 7.932], [3.084, 9.827, 9.986], [4.975, 8.03, 9.62], [0.973, 8.299, 10.104], [5.874, 2.373, 11.283], [10.065, 7.369, 7.912], [2.804, 2.816, 5.312], [7.881, 3.848, 8.508], [5.546, 10.467, 10.328], [8.097, 1.314, 13.335], [1.689, 9.894, 7.323], [1.978, 3.761, 7.589], [9.821, 4.715, 11.846], [7.803, 6.751, 10.614], [3.549, 8.567, 6.043], [7.71, 10.076, 7.979], [4.875, 7.498, 11.175], [0.741, 5.407, 11.449], [2.926, 2.761, 8.458], [8.186, 3.61, 5.293], [1.425, 3.113, 6.204], [6.162, 8.276, 11.861], [2.47, 0.428, 13.025], [1.576, 0.949, 14.249], [7.763, 8.2, 11.408], [8.884, 2.331, 12.318], [8.923, 0.291, 14.206], [2.229, 8.872, 10.953], [9.304, 6.249, 5.55], [7.235, 2.443, 5.968], [7.643, 9.903, 6.369], [7.726, 0.898, 5.677], [8.814, 3.452, 9.787], [1.727, 4.14, 11.621], [0.268, 4.088, 5.633], [0.856, 7.983, 5.734], [8.369, 4.836, 22.654], [3.245, 3.038, 16.12], [1.824, 3.083, 22.278], [1.748, 0.132, 17.073], [8.366, 1.337, 22.65], [0.353, 10.084, 20.893], [9.739, 8.333, 21.179], [2.575, 5.075, 18.128], [3.304, 7.765, 11.526], [0.351, 3.085, 20.891], [8.471, 8.93, 14.814], [0.927, 7.71, 17.736], [2.332, 8.215, 15.458], [3.076, 10.091, 20.695], [9.435, 8.402, 19.105], [1.825, 10.084, 22.28], [1.825, 6.583, 22.274], [7.076, 6.584, 22.282], [1.72, 2.473, 18.225], [10.262, 3.07, 18.186], [4.491, 8.336, 21.177], [8.591, 10.127, 18.499], [3.119, 8.336, 22.646], [5.912, 7.524, 17.22], [4.115, 8.611, 14.832], [5.167, 4.538, 19.075], [7.072, 3.083, 22.279], [8.192, 3.427, 17.629], [6.573, 2.949, 18.768], [7.353, 3.787, 15.735], [0.676, 1.335, 22.706], [10.128, 7.878, 14.867], [3.12, 4.833, 22.645], [9.739, 1.334, 21.179], [1.683, 1.832, 16.059], [5.928, 8.338, 22.707], [5.601, 3.083, 20.889], [3.782, 10.145, 13.593], [6.951, 0.967, 18.65], [0.037, 5.706, 16.617], [5.266, 10.194, 18.376], [3.078, 6.586, 20.691], [4.784, 8.318, 18.949], [5.604, 6.586, 20.892], [4.486, 1.333, 21.179], [0.678, 4.837, 22.704], [1.988, 5.436, 14.992], [8.327, 10.084, 20.696], [7.074, 10.084, 22.279], [9.737, 4.834, 21.179], [8.37, 8.334, 22.652], [2.145, 6.381, 16.788], [0.678, 8.331, 22.705], [3.591, 3.415, 18.068], [9.591, 6.588, 18.145], [5.868, 4.663, 14.585], [9.905, 4.881, 19.094], [9.745, 1.298, 19.005], [6.956, 9.11, 17.991], [8.326, 6.584, 20.696], [0.354, 6.584, 20.885], [5.927, 4.834, 22.704], [6.743, 8.001, 15.349], [5.743, 3.185, 17.005], [4.49, 4.834, 21.175], [5.925, 1.334, 22.705], [3.072, 3.08, 20.692], [3.118, 1.336, 22.655], [10.416, 2.674, 16.266], [8.323, 3.088, 20.695], [9.248, 9.669, 16.618], [5.606, 10.085, 20.886], [0.802, 6.516, 12.595], [5.896, 3.445, 12.914], [8.595, 5.003, 14.839], [7.184, 2.34, 14.26], [4.287, 6.622, 16.335], [3.887, 5.291, 14.42], [10.422, 5.824, 14.576], [4.559, 7.001, 13.706], [6.445, 6.516, 14.137], [4.832, 9.5, 16.545], [7.534, 6.425, 17.744], [0.77, 9.109, 16.367], [4.472, 1.54, 18.968], [6.813, 6.087, 19.497], [0.117, 8.224, 12.853], [1.854, 0.547, 18.948]]}, "structure_after_r2SCAN": {"cell_angstrom": [10.5, 10.5, 28.0], "elements": "O O O Si O O Si Si O O O O O O Si O O Si Si O O O Si O O Si Si Si Si O O O Si Si O O O O O O O O O Si O Si O O O O O O Si Si Si O Si O Si O Si O O Si O Si Si O O O O O O O Hf O O O Hf O O O Hf O O O O Hf Hf Hf O Hf Hf Hf O Hf Hf O Hf O Hf Hf O O O Hf Hf O O O O O Hf O O O Hf O O O Hf Hf O Hf O Hf Hf O O O O O O O O O Hf O O O O O O O O Sc O O O Sc Sc O Li O O Sc O Li Li Li", "tags": "0010101110110011100001100000111101010111100011001100110001111111000011002121222112111212221121211121112122122111121222122221211111122211222212121111111111111111", "positions_angstrom": [[1.993, 1.491, 8.888], [4.124, 2.274, 7.491], [1.663, 9.751, 12.112], [9.264, 4.665, 5.966], [8.591, 9.221, 10.313], [5.684, 2.677, 5.459], [4.634, 9.556, 9.454], [3.078, 3.259, 11.458], [7.894, 1.137, 9.989], [8.797, 4.752, 7.521], [8.735, 8.27, 12.747], [0.849, 5.796, 9.78], [2.145, 7.383, 7.951], [10.11, 0.345, 8.643], [6.84, 5.534, 10.574], [2.685, 1.745, 11.895], [3.425, 3.37, 9.871], [0.971, 0.713, 7.88], [4.201, 2.12, 5.885], [4.209, 0.537, 5.523], [8.827, 8.846, 5.976], [4.13, 3.777, 12.613], [8.646, 10.426, 9.229], [0.707, 1.694, 6.597], [6.186, 9.282, 5.955], [2.077, 8.446, 6.718], [9.853, 7.606, 6.286], [4.667, 9.713, 6.344], [6.493, 1.205, 10.792], [6.899, 1.044, 12.418], [7.477, 4.409, 11.663], [6.751, 4.809, 9.14], [0.854, 7.152, 8.915], [8.933, 3.691, 11.271], [7.365, 2.613, 7.59], [5.404, 5.922, 11.141], [4.688, 10.034, 7.932], [3.111, 9.808, 9.938], [5.078, 8.06, 9.814], [0.945, 8.316, 10.072], [5.822, 2.64, 10.84], [10.065, 7.369, 7.912], [2.804, 2.816, 5.312], [7.881, 3.848, 8.508], [5.535, 10.563, 10.314], [8.296, 1.5, 13.16], [1.689, 9.894, 7.323], [1.978, 3.761, 7.589], [9.964, 4.758, 11.778], [7.904, 6.747, 10.632], [3.549, 8.567, 6.043], [7.71, 10.076, 7.979], [4.927, 7.49, 11.468], [0.848, 5.495, 11.387], [2.926, 2.761, 8.458], [8.186, 3.61, 5.293], [1.425, 3.113, 6.204], [6.338, 8.393, 11.881], [2.571, 0.431, 12.857], [1.811, 0.825, 14.236], [7.878, 8.216, 11.38], [9.178, 2.341, 12.1], [9.068, 0.293, 13.77], [2.26, 8.834, 10.88], [9.304, 6.249, 5.55], [7.235, 2.443, 5.968], [7.643, 9.903, 6.369], [7.726, 0.898, 5.677], [8.922, 3.457, 9.69], [1.91, 4.333, 11.702], [0.268, 4.088, 5.633], [0.856, 7.983, 5.734], [8.818, 5.409, 22.228], [3.691, 3.525, 15.615], [2.274, 3.656, 21.852], [2.18, 0.601, 16.862], [8.816, 1.91, 22.224], [0.802, 10.657, 20.467], [10.189, 8.906, 20.753], [3.134, 5.621, 17.72], [3.254, 7.682, 11.412], [0.8, 3.658, 20.465], [8.747, 9.094, 14.697], [1.284, 8.165, 17.251], [2.768, 8.6, 15.087], [3.525, 10.664, 20.269], [9.858, 8.978, 18.69], [2.275, 10.657, 21.854], [2.275, 7.156, 21.848], [7.525, 7.156, 21.856], [2.162, 3.068, 17.718], [10.695, 3.723, 17.647], [4.941, 8.909, 20.75], [9.049, 10.701, 18.046], [3.569, 8.909, 22.22], [6.268, 7.999, 16.922], [4.603, 8.858, 14.482], [5.685, 5.13, 18.666], [7.522, 3.656, 21.853], [8.598, 3.927, 17.221], [7.04, 3.47, 18.439], [7.64, 4.213, 15.393], [1.126, 1.908, 22.28], [10.448, 8.107, 14.734], [3.569, 5.406, 22.219], [10.188, 1.907, 20.753], [2.129, 2.246, 15.749], [6.378, 8.911, 22.281], [6.051, 3.656, 20.462], [4.028, 10.295, 13.189], [7.397, 1.506, 18.241], [0.471, 5.894, 16.416], [5.714, 10.765, 17.879], [3.527, 7.158, 20.264], [5.291, 8.901, 18.552], [6.053, 7.159, 20.466], [4.936, 1.906, 20.753], [1.128, 5.41, 22.278], [2.315, 5.821, 14.646], [8.776, 10.657, 20.269], [7.524, 10.657, 21.853], [10.187, 5.407, 20.753], [8.819, 8.907, 22.226], [2.528, 6.86, 16.361], [1.128, 8.904, 22.279], [4.09, 3.952, 17.622], [10.037, 7.142, 17.77], [6.115, 4.798, 14.132], [10.25, 5.423, 18.721], [10.195, 1.899, 18.534], [7.396, 9.719, 17.32], [8.775, 7.157, 20.27], [0.803, 7.156, 20.459], [6.377, 5.407, 22.277], [6.855, 8.358, 14.943], [6.104, 3.697, 16.681], [4.94, 5.407, 20.748], [6.375, 1.906, 22.279], [3.522, 3.653, 20.266], [3.568, 1.909, 22.228], [10.879, 3.12, 15.75], [8.773, 3.661, 20.269], [9.743, 10.173, 16.219], [6.055, 10.658, 20.46], [0.838, 6.684, 12.437], [6.036, 3.224, 12.743], [8.731, 5.615, 14.602], [7.662, 2.592, 14.192], [4.692, 7.108, 15.947], [4.121, 5.311, 14.076], [10.676, 6.099, 14.375], [4.747, 7.181, 13.217], [6.912, 6.656, 13.792], [5.135, 10.02, 16.122], [7.981, 7.036, 17.354], [1.258, 9.689, 15.864], [4.941, 2.115, 18.548], [7.299, 6.57, 19.106], [0.188, 8.411, 12.625], [2.169, 0.981, 18.688]]}, "run_times": ["melt and quench of 2 cells with the learned potential PET-MAD, 64 runs (160 atoms): 2,253 to 5,041 s each on 4 vCPUs (AMD EPYC, Intel Xeon).", "r²SCAN relaxation, 128 runs (160 atoms): 98 to 742 s each on 16 vCPUs (AMD EPYC, Intel Xeon).", "HSE06 single point, 4 runs (160 atoms): 437 to 565 s each on 16 vCPUs (AMD EPYC)."]}